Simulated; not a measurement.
{"formula": "Ca3SbAs", "space_group": "Pmmn", "property": "refractive index and optical absorption", "method": {"name": "r²SCAN+rVV10 by independent particles, moved to HSE06's gap, without excitons, local fields, phonons or spin–orbit coupling", "program": "dft", "known_error": "In our tests on 54 crystals with direct gaps over 1.2 eV, it missed the refractive index measured below the gap by 3% on average, while Abbe numbers were about a quarter too high, and absorption near the edge was often only half the measured."}, "notes": ["If p, d or f levels of Sb form a band edge, spin–orbit coupling mixes them, which can brighten a weak or forbidden transition, though not one that parity forbids, and can shrink the spread between polarisations.", "The onsets share the error of HSE06's gap. In our tests on 150 semiconductors to which it gave 1 to 4 eV, HSE06 missed the measured gap by 0.3 eV on average, and was up to about 1 eV too narrow in ionic ones.", "The remaining notes are on the crystal's structure and ground state.", "Without spin–orbit coupling, a narrow gap in r²SCAN+rVV10 of a compound of Sb, Te, Hg or Tl can be too wide as well as too narrow."], "caution": "Some of these results are doubtful; see the notes after them.", "values": {"refractive_index_at_long_wavelengths": 2.92, "electronic_permittivity": 8.51, "refractive_index_at_589_nm": 3.89, "refractive_index_at_589_nm_by_polarisation": {"along a": 3.52, "along b": 3.67, "along c": 4.43}, "birefringence_at_long_wavelengths": 0.117, "birefringence_at_589_nm": 0.911, "abbe_number": null, "onset_of_direct_absorption_at_1_per_μm_eV": 1.73, "onset_above_band_gap_eV": 0.48, "onset_of_direct_absorption_at_10_per_μm_eV": 2.17, "direct_absorption_at_589_nm_per_μm": 6.6, "efficiency_of_an_ideal_solar_cell_0.5_μm_thick_by_direct_absorption_percent": 18.6}, "structure": {"origin_choice": 2, "cell": {"a": 4.525, "b": 7.194, "c": 9.097}, "sites": [["Ca", "2a", 0.25, 0.25, 0.0707], ["Ca", "4e", 0.25, 0.0124, 0.6632], ["Sb", "2b", 0.25, 0.75, 0.1505], ["As", "2a", 0.25, 0.25, 0.3941]], "relaxed_in": "r²SCAN+rVV10", "starting_structure": "a calculated one from the Alexandria database"}, "ground_state": {"method": "r²SCAN+rVV10", "program": "dft", "energy_above_hull_meV_per_atom": 6, "magnetic_order": "none"}, "notes_on_the_results": {"notes": ["Every transition is moved up by 0.23 eV, which makes the least direct gap 1.24 eV, as in HSE06. That is also its band gap.", "The transition across r²SCAN+rVV10's least direct gap, at Γ, is forbidden or nearly so: its Kane energy 2|p|²/m is under 0.01 eV. The first transition at that point whose mean Kane energy is 1 eV or more lies 0.46 eV higher.", "Direct absorption that is under 1 per μm, but can still matter in a thick piece, begins at the least direct gap of 1.24 eV.", "Some polarisation reaches 1 per μm at 1.70 eV, and at 2.04 eV all of them do, a spread of 0.34 eV. By axis, it is first reached at 1.70 eV along a, 1.97 eV along b and 2.04 eV along c.", "Up to 8 eV, the mean ε₂, smoothed, has peaks of 15 at 3.3 eV, 9.2 at 4.4 eV and 7.7 at 5.7 eV.", "Light of 589 nm lies above the direct gap, so the index there is the real part of a complex one, which we haven't tested and which can change fast with the wavelength. The mean index rises by 0.2810 from 656 to 486 nm, for an Abbe number of 10.3, which doesn't count, since the crystal absorbs at or near those wavelengths.", "Sunlight (AM1.5G) offers 37.9 mA/cm² above the band gap of 1.24 eV, of which a film 500 nm thick on a mirror, with no reflection at its front, absorbs 21.6. With only the radiative loss of a perfect absorber with that gap, a film's efficiency would be 18.6%.", "Spin–orbit coupling, which is left out, narrows the least direct gap by 0.05 eV, and may move the onsets by as much."]}, "run_times": {"this_property": ["HSE06 single point with band energies (10 atoms, 72 k-points, bands at 6 k-points): 38 s on 16 vCPUs (AMD EPYC).", "r²SCAN+rVV10 single point with independent-particle optics, 2 runs (10 atoms, 60 k-points): 19 s (1 k-point for the optics, 47 empty bands) and 5.3 min (83 empty bands) on 4 vCPUs (AMD EPYC).", "Together these used 33 vCPU-minutes."]}}